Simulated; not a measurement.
{"formula": "CaMg2CrN4", "space_group": "Pmn2_1", "property": "Seebeck coefficient against doping and temperature", "of": {"carriers": "electrons"}, "method": {"name": "Boltzmann equation at a constant relaxation time, on HSE06's bands with spin–orbit coupling, as our own script fitted them to its levels and r²SCAN's", "program": "The DFT code and BoltzTraP2 26.3.1", "known_error": "In our only tests with gaps over 1 eV in r²SCAN, on three oxides and TiCoSb, whose gaps reach 2.2 eV, it fell short of all 14 measured coefficients, typically by a third."}, "notes": ["BoltzTraP2 interpolated the bands from 180 k-points that symmetry leaves distinct, and misses further points near the edges by about 1 meV.", "Each mass is that of one parabolic band with as many electrons and the same conductivity or Seebeck coefficient.", "The values without an axis are for grains of all orientations side by side.", "While one sign of carrier conducts, the coefficient depends on how the relaxation time changes with energy, and not on its length. The second set of values has scattering in proportion to the density of states, which in doped crystals missed measurements by more, nearly always falling short, and sometimes had the wrong sign.", "Doping only moves the Fermi level in the static crystal's bands, which is crude at 10²¹ per cm³. Phonon drag and polarons are left out, and whether the crystal can be so doped or so heated isn't calculated.", "The remaining notes are on the crystal's structure and ground state.", "The gap in r²SCAN is typically 20 to 30% too narrow, by our tests."], "caution": "Some of these results are doubtful; see the notes after them.", "structure": {"cell": {"a": 7.018, "b": 5.681, "c": 5.235}, "sites": [["Ca", "2a", 0, 0.1529, 0], ["Mg", "4b", 0.2442, 0.3312, 0.4818], ["Cr", "2a", 0, 0.8096, 0.4691], ["N", "2a", 0, 0.1183, 0.5249], ["N", "2a", 0, 0.7686, 0.1426], ["N", "4b", 0.202, 0.6775, 0.5906]], "relaxed_in": "r²SCAN", "starting_structure": "a calculated one from the Alexandria database"}, "values": {"net_doping_per_cm3": [1e+18, 1e+19, 1e+20, 1e+21], "seebeck_coefficient_microvolt_per_K": {"300 K": [-715, -517, -320, -131], "600 K": [-784, -585, -387, -192], "900 K": [-820, -622, -423, -226]}, "seebeck_coefficient_with_scattering_by_density_of_states_microvolt_per_K": {"300 K": [-674, -476, -282, -108], "600 K": [-751, -553, -355, -162], "900 K": [-789, -590, -392, -195]}, "seebeck_coefficient_by_axis_microvolt_per_K": {"a": {"300 K": [-715, -517, -320, -129], "600 K": [-779, -580, -382, -185], "900 K": [-810, -611, -413, -215]}, "b": {"300 K": [-708, -510, -315, -148], "600 K": [-844, -646, -449, -264], "900 K": [-902, -704, -506, -310]}, "c": {"300 K": [-716, -518, -320, -131], "600 K": [-779, -581, -383, -186], "900 K": [-811, -613, -414, -216]}}, "conductivity_over_relaxation_time_1e18_per_ohm_m_s": {"300 K": [0.011, 0.11, 1.1, 10], "600 K": [0.0096, 0.096, 0.96, 9.2], "900 K": [0.0084, 0.084, 0.84, 8.0]}, "conductivity_over_relaxation_time_by_axis_1e18_per_ohm_m_s": {"a": {"300 K": [0.014, 0.14, 1.4, 14], "600 K": [0.013, 0.13, 1.3, 12], "900 K": [0.011, 0.11, 1.1, 10]}, "b": {"300 K": [0.0019, 0.019, 0.19, 1.7], "600 K": [0.0021, 0.021, 0.21, 2.2], "900 K": [0.0026, 0.026, 0.26, 2.8]}, "c": {"300 K": [0.016, 0.16, 1.6, 15], "600 K": [0.014, 0.14, 1.4, 13], "900 K": [0.012, 0.12, 1.2, 11]}}, "fermi_level_above_the_conduction_band_bottom_eV": {"300 K": [-0.15, -0.09, -0.03, 0.05], "600 K": [-0.35, -0.23, -0.11, 0.02], "900 K": [-0.58, -0.4, -0.22, -0.03]}, "conductivity_mass_in_electron_masses": {"300 K": [2.7, 2.7, 2.7, 2.7], "600 K": [2.9, 2.9, 2.9, 3.1], "900 K": [3.4, 3.4, 3.4, 3.5]}, "seebeck_mass_in_electron_masses": {"300 K": [5.6, 5.6, 5.5, 5.0], "600 K": [4.7, 4.7, 4.7, 4.5], "900 K": [4.2, 4.2, 4.2, 4.0]}, "highest_power_factor_over_relaxation_time_1e10_W_per_m_K2_s": {"300 K": 18, "600 K": 34, "900 K": 41}, "doping_at_that_power_factor_per_cm3": {"300 K": 7e+20, "600 K": 1e+21, "900 K": 1e+21}, "seebeck_coefficient_at_that_power_factor_microvolt_per_K": {"300 K": -164, "600 K": -192, "900 K": -226}, "gap_of_these_bands_eV": 2.86}, "ground_state": {"method": "r²SCAN", "program": "dft", "energy_above_hull_meV_per_atom": 24, "magnetic_order": "none"}, "notes_on_the_results": {"notes": ["The bands are r²SCAN's, corrected by a fit to HSE06's own levels at 52 k-points. Near the edges the fit misses a point that is left out of it by about 7 meV, on average.", "The bands have a gap of 2.86 eV, against a gap of 1.99 eV in r²SCAN with spin–orbit coupling.", "Within 0.3 eV of their bottom, the conduction bands have minima at the zone-boundary point k = (0.5, 0.5, 0.5) (one valley, shared by 2 bands) and at a point near k = (0, 0.5, 0.33) (2 valleys, in one spin–orbit branch, 0.30 eV higher). Here k is in the reciprocal axes of the conventional cell. Valleys with a barrier of under 15 meV between them count as one. Where the coupling parts the spins, a valley that is named for a point may lie beside it.", "The highest power factor is sought among the dopings of 10¹⁷ to 10²¹ per cm³ that give the coefficient the carriers' own sign, and leave the Fermi level within 0.5 eV of the gap. At 600 and 900 K it is still rising at one of those limits."]}, "run_times": {"this_property": ["r²SCAN+SOC single point with band energies, 6 runs (16 atoms, 48 k-points): from 9 s (bands at 6 k-points) to 31 s (bands at 72 k-points) on 16 vCPUs, summing to 2.0 min.", "Gaussian-process model of a hybrid's correction to the bands, 4 runs: 2 to 3 s each on 4 vCPUs (AMD EPYC), summing to 10 s.", "HSE06+SOC single point with band energies, 3 runs (16 atoms, 24 k-points, light settings): from 2.9 min to 6.3 min (both of those: bands at 12 k-points) on 16 vCPUs, summing to 13 min.", "BoltzTraP2, band interpolation and Boltzmann transport (16 atoms, 22 bands, 180 irreducible k-points): 9 s on 4 vCPUs (AMD EPYC).", "BoltzTraP2, band interpolation and search for valleys (16 atoms, 22 bands, 180 irreducible k-points): 4 s on 4 vCPUs (AMD EPYC).", "Together these used 4.0 vCPU-hours."]}}